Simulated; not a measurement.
{"formula": "RbSnI3", "space_group": "Pnma", "property": "spin–orbit splittings at the band edges", "method": {"name": "r²SCAN with spin–orbit coupling", "program": "dft", "known_error": "In our tests on 11 semiconductors with no atom heavier than tellurium, r²SCAN's split-off energies were typically 5% under the measured ones (in Carrier and Wei, arXiv:cond-mat/0403409), while its gaps are usually too narrow, and its spin splittings have had only one test against measurement (Sakano et al., arXiv:1205.3005)."}, "notes": ["The bands, and so the gap, were made self-consistent with spin–orbit coupling, with no atom moved.", "The crystal has an inversion, which with time reversal keeps every level twofold, so no band's spins are split.", "Coordinates of k are in the reciprocal axes of the conventional cell.", "The remaining notes are on the crystal's structure and ground state.", "The gap of a halide in r²SCAN+rVV10 is typically 25 to 35% too narrow, by our tests.", "With spin–orbit coupling a gap in r²SCAN+rVV10 is usually too narrow, so it needn't be nearer the real one than the gap without."], "caution": "The crystal's structure or ground state is in some doubt; see the notes after the results.", "structure": {"cell": {"a": 10.176, "b": 4.698, "c": 17.258}, "sites": [["Rb", "4c", 0.0864, 0.25, 0.1715], ["Sn", "4c", 0.3403, 0.25, 0.9398], ["I", "4c", 0.1972, 0.25, 0.7883], ["I", "4c", 0.3395, 0.25, 0.5053], ["I", "4c", 0.4708, 0.25, 0.1203]], "relaxed_in": "r²SCAN+rVV10", "starting_structure": "a measured one from the Crystallography Open Database"}, "values": {"r²SCAN_gap_without_the_coupling_eV": 2.24, "r²SCAN_gap_with_the_coupling_eV": 2.09, "valence_top_at": "near k = (0, 0.16, 0)", "conduction_bottom_at": "near k = (0.42, 0, 0)", "valence_spin_splitting_meV": 0, "valence_spin_splitting_coefficient_α_eV_Å": 0, "conduction_spin_splitting_meV": 0, "conduction_spin_splitting_coefficient_α_eV_Å": 0}, "ground_state": {"method": "r²SCAN+rVV10", "program": "dft", "energy_above_hull_meV_per_atom": 0, "magnetic_order": "none"}, "notes_on_the_results": {"notes": ["Without the coupling, neither edge is a threefold level that lies clear of the other bands, so no split-off energy is given.", "The remaining notes are on the crystal's structure and ground state.", "Learned potentials relaxed some other structures of this formula and put them higher, and DFT didn't calculate them, so one may still be lower.", "The ground state's band edges weren't searched for again with spin–orbit coupling, so its gap with that may be too wide."]}, "run_times": {"this_property": ["r²SCAN single point (20 atoms, 12 k-points): 15 s on 4 vCPUs (AMD EPYC).", "r²SCAN single point (20 atoms, 60 k-points): 14 s on 16 vCPUs (AMD EPYC).", "r²SCAN single point with band energies, 2 runs (20 atoms, 12 k-points): 18 s (bands at 20 k-points) and 19 s (bands at 38 k-points) on 16 vCPUs (AMD EPYC).", "r²SCAN+SOC single point with band energies (20 atoms, 12 k-points, with a search for the band edges over many further k-points): 29 s on 16 vCPUs (AMD EPYC).", "Together these used 22 vCPU-minutes."]}}